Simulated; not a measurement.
{"series": "β-Hydride elimination from vinyl in Si(vinyl)Z3, in the gas", "what_changes": "the ligand Z, which stays", "about": "These values are gathered from the members' own records, and the series may have further members that aren't given here. A pair of members is compared in the methods that have both. The methods disagree on it if two put it in opposite orders, each by more than any stated margin, and it's otherwise too close to tell if one is within that margin. Signs are counted likewise. A percentage is null where the mean size is within the margin. Agreement between methods doesn't show that they're right.", "quantities": [{"quantity": "the reaction's enthalpy at 298 K, in kJ/mol", "methods_and_checks": ["Single points, in Gaussian bases, on PBE0-D3(BJ) structures, with shared vibrational and spin–orbit terms. CCSD(T) is in a triple-zeta basis, with MP2's correction to quadruple zeta. A member may never have been made. The check that follows covers only the members that are marked as within it. On 16 measured enthalpies of reductive elimination (of H2, CH4, SiH4 or a halogen, mostly from groups 13 and 14), ωB97M-V is off by a mean of 11 kJ/mol (3.7%), and passes the marks that were set beforehand."], "members": [{"member": "SiH3(vinyl) (Z = H)", "ωB97M-V": 173.8, "PBE0-D3(BJ)": 194.0, "r²SCAN-D4": 184.6, "ωB97M(2)": 168.8, "CCSD(T)": 166.5}, {"member": "SiMe3(vinyl) (Z = Me)", "ωB97M-V": 181.7, "PBE0-D3(BJ)": 200.8, "r²SCAN-D4": 191.9, "ωB97M(2)": 176.7, "CCSD(T)": 175.0}, {"member": "Si(vinyl)4 (Z = vinyl, vinyl)", "ωB97M-V": 182.1, "PBE0-D3(BJ)": 201.6, "r²SCAN-D4": 192.2, "ωB97M(2)": 177.7, "CCSD(T)": 175.7}, {"member": "Si(vinyl)F3 (Z = F)", "ωB97M-V": 190.4, "PBE0-D3(BJ)": 209.5, "r²SCAN-D4": 201.8, "ωB97M(2)": 183.9, "CCSD(T)": 180.9}, {"member": "Si(vinyl)Cl3 (Z = Cl)", "ωB97M-V": 192.1, "PBE0-D3(BJ)": 211.9, "r²SCAN-D4": 202.7, "ωB97M(2)": 187.6, "CCSD(T)": 184.4}, {"member": "Si(vinyl)(NMe2)3 (Z = NMe2, dimethylamido)", "ωB97M-V": 185.7, "PBE0-D3(BJ)": 203.7, "r²SCAN-D4": 195.0, "ωB97M(2)": 179.6, "CCSD(T)": 178.0}, {"member": "Si(vinyl)(OMe)3 (Z = OMe, methoxo)", "ωB97M-V": 188.7, "PBE0-D3(BJ)": 207.3, "r²SCAN-D4": 199.2, "ωB97M(2)": 182.9, "CCSD(T)": 181.2}], "agreement": {"margin": 4.0, "all methods": {"on_each_member's_sign": {"agree": 7, "disagree": 0}, "on_each_pair's_order": {"agree": 13, "disagree": 0, "too_close_to_tell": 8}}, "PBE0-D3(BJ) against ωB97M-V": {"on_each_member's_sign": {"agree": 7, "disagree": 0}, "on_each_pair's_order": {"agree": 14, "disagree": 0, "too_close_to_tell": 7}, "mean_difference": 19.2, "mean_absolute_difference_as_percent_of_the_mean_size": 10.4, "mean_absolute_difference_in_changes_between_members_as_percent_of_their_mean_size": 11.9}, "r²SCAN-D4 against ωB97M-V": {"on_each_member's_sign": {"agree": 7, "disagree": 0}, "on_each_pair's_order": {"agree": 14, "disagree": 0, "too_close_to_tell": 7}, "mean_difference": 10.4, "mean_absolute_difference_as_percent_of_the_mean_size": 5.6, "mean_absolute_difference_in_changes_between_members_as_percent_of_their_mean_size": 10.3}, "ωB97M(2) against ωB97M-V": {"on_each_member's_sign": {"agree": 7, "disagree": 0}, "on_each_pair's_order": {"agree": 14, "disagree": 0, "too_close_to_tell": 7}, "mean_difference": -5.33, "mean_absolute_difference_as_percent_of_the_mean_size": 2.9, "mean_absolute_difference_in_changes_between_members_as_percent_of_their_mean_size": 13.1}, "CCSD(T) against ωB97M-V": {"on_each_member's_sign": {"agree": 7, "disagree": 0}, "on_each_pair's_order": {"agree": 13, "disagree": 0, "too_close_to_tell": 8}, "mean_difference": -7.54, "mean_absolute_difference_as_percent_of_the_mean_size": 4.1, "mean_absolute_difference_in_changes_between_members_as_percent_of_their_mean_size": 14.8}}}, {"quantity": "the saddle point's enthalpy over the separate reactants at 298 K, in kJ/mol", "methods_and_checks": ["Single points, in Gaussian bases, on PBE0-D3(BJ) structures, with shared vibrational and spin–orbit terms. CCSD(T) is in a triple-zeta basis, with MP2's correction to quadruple zeta. A member may never have been made. The check that follows covers only the members that are marked as within it. A check on 9 measured activation energies (of β-hydride elimination from alkyls of B, Al and Ga, and of the decay of SiH4, Si2H6 and GeH4) missed its marks, as only 5 gave a saddle in PBE0. With ωB97M-V added for such saddles, 9 of the same cases give one, and ωB97M-V is off by a mean of 10 kJ/mol (6.3%), and most on Si2H6, whose saddle lies under its products. Its changes between like molecules are 83% off, and too few are clear for a verdict."], "members": [{"member": "SiH3(vinyl) (Z = H)", "ωB97M-V": 385.3, "PBE0-D3(BJ)": 383.8, "r²SCAN-D4": 377.9, "ωB97M(2)": 393.8, "CCSD(T)": 394.6}, {"member": "SiMe3(vinyl) (Z = Me)", "ωB97M-V": 367.6, "PBE0-D3(BJ)": 360.7, "r²SCAN-D4": 347.0, "ωB97M(2)": 372.0, "CCSD(T)": 370.4}, {"member": "Si(vinyl)4 (Z = vinyl, vinyl)", "ωB97M-V": 371.3, "PBE0-D3(BJ)": 370.6, "r²SCAN-D4": 363.3, "ωB97M(2)": 377.0, "CCSD(T)": 378.8}, {"member": "Si(vinyl)F3 (Z = F)", "ωB97M-V": 374.9, "PBE0-D3(BJ)": 373.6, "r²SCAN-D4": 364.8, "ωB97M(2)": 383.3, "CCSD(T)": 387.7}, {"member": "Si(vinyl)Cl3 (Z = Cl)", "ωB97M-V": 376.1, "PBE0-D3(BJ)": 371.6, "r²SCAN-D4": 365.1, "ωB97M(2)": 383.1, "CCSD(T)": 384.3}, {"member": "Si(vinyl)(NMe2)3 (Z = NMe2, dimethylamido)", "ωB97M-V": 365.1, "PBE0-D3(BJ)": 362.0, "r²SCAN-D4": 347.1, "ωB97M(2)": 369.4, "CCSD(T)": 369.9}, {"member": "Si(vinyl)(OMe)3 (Z = OMe, methoxo)", "ωB97M-V": 374.3, "PBE0-D3(BJ)": 373.0, "r²SCAN-D4": 363.1, "ωB97M(2)": 379.4, "CCSD(T)": 381.8}], "agreement": {"margin": 4.0, "all methods": {"on_each_member's_sign": {"agree": 7, "disagree": 0}, "on_each_pair's_order": {"agree": 13, "disagree": 0, "too_close_to_tell": 8}}, "PBE0-D3(BJ) against ωB97M-V": {"on_each_member's_sign": {"agree": 7, "disagree": 0}, "on_each_pair's_order": {"agree": 13, "disagree": 0, "too_close_to_tell": 8}, "mean_difference": -2.76, "mean_absolute_difference_as_percent_of_the_mean_size": 0.7, "mean_absolute_difference_in_changes_between_members_as_percent_of_their_mean_size": 33.0}, "r²SCAN-D4 against ωB97M-V": {"on_each_member's_sign": {"agree": 7, "disagree": 0}, "on_each_pair's_order": {"agree": 13, "disagree": 0, "too_close_to_tell": 8}, "mean_difference": -12.3, "mean_absolute_difference_as_percent_of_the_mean_size": 3.3, "mean_absolute_difference_in_changes_between_members_as_percent_of_their_mean_size": 74.8}, "ωB97M(2) against ωB97M-V": {"on_each_member's_sign": {"agree": 7, "disagree": 0}, "on_each_pair's_order": {"agree": 14, "disagree": 0, "too_close_to_tell": 7}, "mean_difference": 6.2, "mean_absolute_difference_as_percent_of_the_mean_size": 1.7, "mean_absolute_difference_in_changes_between_members_as_percent_of_their_mean_size": 27.7}, "CCSD(T) against ωB97M-V": {"on_each_member's_sign": {"agree": 7, "disagree": 0}, "on_each_pair's_order": {"agree": 14, "disagree": 0, "too_close_to_tell": 7}, "mean_difference": 7.56, "mean_absolute_difference_as_percent_of_the_mean_size": 2.0, "mean_absolute_difference_in_changes_between_members_as_percent_of_their_mean_size": 48.9}}}]}